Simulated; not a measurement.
{"formula": "NbV2O7", "space_group": "Pa-3", "property": "magnetic ground state among collinear orders", "method": {"name": "r²SCAN", "program": "dft", "known_error": "On oxides and halides that come out as metals without a U in our tests, it told rightly whether a magnet has a net moment or is an antiferromagnet in 25 of 44, and gave moments to 32 of 38 that have no magnetic order. Its competing phases and elements may have used any of our builds. Put on one zero, their energies agreed within 0.13 meV per atom in nine of ten, but about one magnetic run in fifty ended in another state."}, "notes": ["The moments are spins alone, and a site's is that within a sphere whose radius is about 0.4 of its atom's shortest bond.", "The polarisation is averaged over about 0.1 eV.", "Moments that are too large can reverse the polarisation's sign, as they do in iron.", "In our tests r²SCAN made most magnetic metals' net moments too large, a few by over half. A weak moment can be several times too large, and even a large one may not be real.", "Without a U, r²SCAN can turn an insulating oxide or halide with moments into a metal."], "caution": "Some of these results are doubtful; see the notes after them.", "values": {"magnetic_order": "ferromagnetic", "kind_of_order_is_decided_in_this_method": false, "net_moment_μB_per_formula_unit": 0.85, "magnetisation_T": 0.059, "site_moments_μB": {"Nb": 0.13, "V": 0.26}, "spin_polarisation_at_fermi_level_percent": 60, "list_of_orders": [{"order": "no moments", "energy_meV_per_magnetic_atom": -0.2}, {"order": "parallel spins", "energy_meV_per_magnetic_atom": 0}]}, "structure": {"cell": {"a": 8.745}, "sites": [["Nb", "4a", 0, 0, 0], ["V", "8c", 0.384, 0.384, 0.384], ["O", "4b", 0.5, 0.5, 0.5], ["O", "24d", 0.0631, 0.697, 0.4078]], "relaxed_in": "r²SCAN", "starting_structure": "a calculated one from the Alexandria database"}, "ground_state": {"method": "r²SCAN", "program": "dft", "energy_above_hull_meV_per_atom": 34}, "notes_on_the_results": {"notes": ["By their coarse meshes of k-points, the list's energies can be several meV off.", "The magnetic order is undecided, since the lowest states are too close to rank with confidence. One of them has no moments, and the values are for another. The pairs that O bridges at over 140° are V–O–V at 3.51 Å (180°).", "This is the lowest state found from 11 collinear starts. The list's distances and energies, per V, are from rougher runs with fewer k-points, on the structure relaxed from parallel spins. With the two compared states relaxed and with the full k-points, the best other state lies 3.6 meV per V higher.", "The ground state's Fermi level lies about 0.8 eV above a gap of about 2.2 eV, with 4 electrons between them for every 40 atoms. It isn't a half-metal: the minority spin has a gap of 2.90 eV, but the Fermi level lies 0.16 eV above it."]}}